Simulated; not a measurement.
{"formula": "SrCaSi4", "space_group": "P-3m1", "property": "optical response and colour of a metal", "method": {"name": "r²SCAN", "program": "dft", "known_error": "In our tests on 21 metals, its reflectance near 633 nm missed the measured one by 4 percentage points in the median, but by 19 to 28 in copper, TiN and AuAl₂, and in an earlier test by 38 in VN."}, "notes": ["The spectrum is that of independent particles, without local fields or spin–orbit coupling. The free electrons' damping isn't calculated, but taken as 0.1 eV. The transitions between bands are smeared by 0.1 eV, and their lifetimes, which would smooth peaks and dips, are left out.", "A reflectance is a flat surface's at normal incidence, and the colour is that of its mirror reflection in daylight. They and ε are means over polarisations. The film is free-standing and has that mean ε, and the sunlight is AM1.5G. The sphere is far smaller than the wavelength, and a value for a range is a mean over photon energy. The dip is the lowest clear local minimum from 390 to 750 nm, and its place is only rough.", "The lowest plasmon is taken as the first energy at which ε₁ rises through zero with an ε₂ under 2, or under 5 if that zero is sharp. The strongest peak of energy loss can lie far higher. Over 8 eV ε₁ often grazes zero, so the plasmon can be many eV wide, and another zero could have counted. Its energy hasn't been tested against measurement."], "caution": "The crystal's structure or ground state is in some doubt; see the notes after the results.", "structure": {"cell": {"a": 3.929, "c": 10.074}, "sites": [["Sr", "1a", 0, 0, 0], ["Ca", "1b", 0, 0, 0.5], ["Si", "2d", "1/3", "2/3", 0.2183], ["Si", "2d", "1/3", "2/3", 0.7014]], "relaxed_in": "r²SCAN", "starting_structure": "a calculated one from the Materials Project"}, "values": {"unscreened_plasma_energy_of_free_electrons_eV": 2.98, "least_unscreened_plasma_energy_over_polarisations_eV": 2.42, "polarisation_of_plasmon_and_onset": "across c", "lowest_plasmon_eV": 13.98, "interband_onset_eV": 0.6, "reflectance_percent": {"450 nm": 38, "550 nm": 44, "633 nm": 43, "650 nm": 42}, "permittivity_at_633_nm": {"ε1": 13, "ε2": 13}, "dip_in_reflectance": {"wavelength_nm": 460, "reflectance_percent": 38}, "interband_ε2": {"0.5 eV": 0.33, "0.75 eV": 2.7, "1 eV": 4.1, "1.25 eV": 5.4, "1.5 eV": 7.4, "2 eV": 13, "3 eV": 14, "5 eV": 9.2}, "colour_CIELAB": {"L*": 72, "a*": -3, "b*": 5, "C*": 6}, "sunlight_absorbed_by_an_opaque_piece_percent": 60, "daylight_through_a_10_nm_film_percent": 29, "width_of_hyperbolic_range_eV": 0.0, "absorption_of_a_small_sphere_in_water_um2_per_um3": {"400 to 700 nm": 9.3, "700 to 1350 nm": 3.0}, "mean_interband_ε2_from_800_to_2500_nm": 4.1}, "ground_state": {"method": "r²SCAN", "program": "dft", "energy_above_hull_meV_per_atom": 16, "magnetic_order": "none"}, "notes_on_the_results": {"notes": ["The free electrons' plasma energy is 2.98 eV (3.2 across c and 2.4 along c). The plasmon is given for light polarised across c, where the crystal conducts best. That polarisation's ε₁ first rises through zero at 0.72 eV, but with an ε₂ of 5.2 that is too damped to count as a plasmon. The lowest zero that is sharp, or has little loss, is the plasmon at 13.98 eV.", "Up to 8 eV, the mean ε₂ of the transitions between bands has local peaks of 15 at 2.3 eV and 25 at 3.5 eV. For light polarised across c, the ε₂ of the transitions between bands first reaches 1 at 0.60 eV. A clear window, in which it stays under 1 just above the plasmon, is looked for only where the plasmon lies under 5 eV.", "At 633 nm, depending on the polarisation, it reflects 41% across c and 45% along c, a contrast of 4 points.", "Between 0.5 and 5 eV, a small sphere of it in water absorbs with its most prominent peak at 0.67 eV, where its cross-section for each volume is 10 μm² per μm³ and ε is −3.0 + 5.3i for the polarisation that absorbs most. By 5 eV that cross-section has risen further, to 48. The sphere's plasmon needs ε₁ near −3.5 and a small ε₂.", "From 3.63 eV to 4.98 eV, ε₁ is negative for one polarisation and positive for another, and that is the widest of several such stretches. But to count as hyperbolic it has to be larger in size than ε₂ in both, and no such range is 0.05 eV wide. Within that stretch it comes nearest at 4.40 eV, where ε is −9.7 + 12i across c and 5.5 + 7.3i along c.", "The remaining notes are on the crystal's structure and ground state.", "Learned potentials relaxed some other structures of this formula and put them higher, and DFT didn't calculate them, so one may still be lower."]}, "run_times": {"this_property": ["r²SCAN single point with independent-particle optics (6 atoms, 605 k-points, 69 bands, k·p interpolation between the k-points): 49 s on 4 vCPUs (Intel Xeon)."]}}